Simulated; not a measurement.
{"series": "XPS lines: interstitial H beside site 65 in a stack of amorphous HfO₂ on amorphous InGa₃Zn₂O₈, and in stacks made from the same glass, by the channel's share of In among In and Ga", "what_changes": "the channel's share of In among In and Ga, and with it the glass's own bonds and built-in field, as it rearranged when its cations were replaced. So a change between members is partly an accident of this small cell, and needn't have the sign of the mean over a film. The atom with the hole differs too, as each member says", "about": "These values are gathered from the members' own records, and the series may have further members that aren't given here. A pair of members is compared in the methods that have both. The methods disagree on it if two put it in opposite orders, each by more than any stated margin, and it's otherwise too close to tell if one is within that margin. Signs are counted likewise. A percentage is null where the mean size is within the margin. Agreement between methods doesn't show that they're right.", "quantities": [{"quantity": "the change that the defect makes in an atom's O 1s binding energy, in eV, with the defect in charge +1", "methods_and_checks": [{"for": ["50%: interstitial H, 6.8 Å into the amorphous InGaZnO₄ from interface 1: O101, bonded to the added H, with bonds to one H, one In and one Zn"], "about": "XPS binding energies by ΔSCF in VASP 6.6.1, with plane waves to 420 eV and PAW potentials, in the screened hybrid HSE06, the meta-GGA r²SCAN and the GGA PBEsol, each self-consistent. A binding energy is the total energy with one core electron taken from one atom, less the ground state's, with the atoms held. The valence electrons relax about the hole. The hole is spherical and has no spin, and the other core electrons are frozen, so there are no multiplets, spin–orbit splittings, satellites or widths. The structures were relaxed beforehand in our DFT code's HSE06. The runs have the one k-point (¼, ¼, ¼). The electron leaves the cell, and the hole's periodic images are removed by this study's own solution of Komsa and Pasquarello's model, with the layers' calculated optical permittivities. That leaves a lone hole at its nearest interface, with the thick layer on each side going on for ever, and with any layer of under 8.5 Å between them as it is. No layer has free carriers. The defect has the lowest form that a search found near its site, from starts that were built by rule or proposed by learned potentials. It's named as it was built, and its bonds show what it became. Only a few of the added and near atoms have a hole. Most near ones were picked for a bond to an added atom or for the largest change of their potential in our DFT code, so they aren't typical. Each charge has the spin that a search for lower electronic states found in our DFT code, and keeps it with the hole. Of the charges that stayed at the defect, those given are up to three that HSE06 has lowest as the Fermi level crosses the upper half of the gap of amorphous InGaZnO₄, with the one at its top, and the neutral one of a bare O vacancy. None under −4 was tried, and those over +4 only for some impurities and added protons. The defect's own images are removed by that model too, with static permittivities, and its cell is lined up with the clean stack at the far atoms. Each binding energy is calculated as a difference from the same line in a gas, and put on an absolute scale by the measured O 1s at 539.9 eV in H₂O (as given in Huang, J. Chem. Theory Comput., 20, 7990, 2024). A shift uses no measured value. The valence edge of amorphous InGaZnO₄ is its bulk's, at the layer's middle in the clean stack, in each functional's own bands, and a crystal's includes spin–orbit coupling. Its distance from this cell's last filled level is our DFT code's, with r²SCAN's for PBEsol. A measurement from the Fermi level is higher by that level's height over the edge. Against measurements, this study's HSE06 values (r²SCAN's at metals) were off on average by 0.32 eV (28.4%) in 55 shifts of atoms at interfaces or defects (with the right sign in 50 of the 51 of 0.3 eV or more), 0.33 eV (12.1%) in 16 shifts between layers (with the right sign in 16 of the 16 of 0.3 eV or more) and 0.42 eV (42% of a typical shift of 1 eV) in 38 lines counted from another element's or from a metal's Fermi level. Our marks are 25% with nine right signs in ten for each of the first two groups, and 0.5 eV for the third. By those, the first misses. Without GeO₂'s values, whose miss led us to change Ge's PAW file, the first group was 0.29 eV (26.6%) off, and the first misses. 49 more measured values have no calculated one. A measured peak's assignment to a bonding is itself often inferred, and some were measured on another shell, as Ga's and Ge's 3d. Of the shifts in the first two groups, O's 12 were 0.50 eV (32.1%) off. As a test of the frozen core, HSE06's shifts between gas molecules were set against all-electron ΔSCF in PySCF: O 1s was, on average over 15 shifts, 0.02 eV (1%) off. Each value is one atom's, in one small model, and atoms of one bonding differ by a few tenths of an eV in a glass. The core is frozen but for the hole."}, {"for": ["75%: interstitial H, 6.2 Å into the amorphous In₃GaZn₂O₈ from interface 2: O123, bonded to the added H, with bonds to one Ga, one H and one In"], "about": "XPS binding energies by ΔSCF in VASP 6.6.1, with plane waves to 420 eV and PAW potentials, in the screened hybrid HSE06, the meta-GGA r²SCAN and the GGA PBEsol, each self-consistent. A binding energy is the total energy with one core electron taken from one atom, less the ground state's, with the atoms held. The valence electrons relax about the hole. The hole is spherical and has no spin, and the other core electrons are frozen, so there are no multiplets, spin–orbit splittings, satellites or widths. The structures were relaxed beforehand in our DFT code's HSE06. The runs have the one k-point (¼, ¼, ¼). The electron leaves the cell, and the hole's periodic images are removed by this study's own solution of Komsa and Pasquarello's model, with the layers' calculated optical permittivities. That leaves a lone hole at its nearest interface, with the thick layer on each side going on for ever, and with any layer of under 8.5 Å between them as it is. No layer has free carriers. The defect has the lowest form that a search found near its site, from starts that were built by rule or proposed by learned potentials. It's named as it was built, and its bonds show what it became. Only a few of the added and near atoms have a hole. Most near ones were picked for a bond to an added atom or for the largest change of their potential in our DFT code, so they aren't typical. Each charge has the spin that a search for lower electronic states found in our DFT code, and keeps it with the hole. Of the charges that stayed at the defect, those given are up to three that HSE06 has lowest as the Fermi level crosses the upper half of the gap of amorphous In₃GaZn₂O₈, with the one at its top, and the neutral one of a bare O vacancy. None under −4 was tried, and those over +4 only for some impurities and added protons. The defect's own images are removed by that model too, with static permittivities, and its cell is lined up with the clean stack at the far atoms. Each binding energy is calculated as a difference from the same line in a gas, and put on an absolute scale by the measured O 1s at 539.9 eV in H₂O (as given in Huang, J. Chem. Theory Comput., 20, 7990, 2024). A shift uses no measured value. The valence edge of amorphous In₃GaZn₂O₈ is its bulk's, at the layer's middle in the clean stack, in each functional's own bands, and a crystal's includes spin–orbit coupling. Its distance from this cell's last filled level is our DFT code's, with r²SCAN's for PBEsol. A measurement from the Fermi level is higher by that level's height over the edge. Against measurements, this study's HSE06 values (r²SCAN's at metals) were off on average by 0.32 eV (28.4%) in 55 shifts of atoms at interfaces or defects (with the right sign in 50 of the 51 of 0.3 eV or more), 0.33 eV (12.1%) in 16 shifts between layers (with the right sign in 16 of the 16 of 0.3 eV or more) and 0.42 eV (42% of a typical shift of 1 eV) in 38 lines counted from another element's or from a metal's Fermi level. Our marks are 25% with nine right signs in ten for each of the first two groups, and 0.5 eV for the third. By those, the first misses. Without GeO₂'s values, whose miss led us to change Ge's PAW file, the first group was 0.29 eV (26.6%) off, and the first misses. 49 more measured values have no calculated one. A measured peak's assignment to a bonding is itself often inferred, and some were measured on another shell, as Ga's and Ge's 3d. Of the shifts in the first two groups, O's 12 were 0.50 eV (32.1%) off. As a test of the frozen core, HSE06's shifts between gas molecules were set against all-electron ΔSCF in PySCF: O 1s was, on average over 15 shifts, 0.02 eV (1%) off. Each value is one atom's, in one small model, and atoms of one bonding differ by a few tenths of an eV in a glass. The core is frozen but for the hole."}], "members": [{"member": "50%: interstitial H, 6.8 Å into the amorphous InGaZnO₄ from interface 1: O101, bonded to the added H, with bonds to one H, one In and one Zn", "HSE06": 1.87, "r²SCAN": 1.84, "PBEsol": 1.65}, {"member": "75%: interstitial H, 6.2 Å into the amorphous In₃GaZn₂O₈ from interface 2: O123, bonded to the added H, with bonds to one Ga, one H and one In", "HSE06": 1.28, "r²SCAN": 1.27, "PBEsol": 1.14}], "agreement": {"margin": 0.1, "all methods": {"on_each_member's_sign": {"agree": 2, "disagree": 0}, "on_each_pair's_order": {"agree": 1, "disagree": 0}}, "r²SCAN against HSE06": {"on_each_member's_sign": {"agree": 2, "disagree": 0}, "on_each_pair's_order": {"agree": 1, "disagree": 0}, "mean_difference": -0.02, "mean_absolute_difference_as_percent_of_the_mean_size": 1.3, "mean_absolute_difference_in_changes_between_members_as_percent_of_their_mean_size": 3.4}, "PBEsol against HSE06": {"on_each_member's_sign": {"agree": 2, "disagree": 0}, "on_each_pair's_order": {"agree": 1, "disagree": 0}, "mean_difference": -0.18, "mean_absolute_difference_as_percent_of_the_mean_size": 11.4, "mean_absolute_difference_in_changes_between_members_as_percent_of_their_mean_size": 13.6}}}]}